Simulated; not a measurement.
{"formula": "ZnBeSe2", "space_group": "Pmn2_1", "property": "Seebeck coefficient against doping and temperature", "of": {"carriers": "holes"}, "method": {"name": "Boltzmann equation at a constant relaxation time, on HSE06's bands with spin–orbit coupling, as our own script fitted them to its levels and r²SCAN's", "program": "The DFT code and BoltzTraP2 26.3.1", "known_error": "In our only tests with gaps over 1 eV in r²SCAN, on three oxides and TiCoSb, whose gaps reach 2.2 eV, it fell short of all 14 measured coefficients, typically by a third."}, "notes": ["BoltzTraP2 interpolated the bands from 265 k-points that symmetry leaves distinct, and misses further points near the edges by about 1 meV.", "Each mass is that of one parabolic band with as many holes and the same conductivity or Seebeck coefficient.", "The values without an axis are for grains of all orientations side by side.", "While one sign of carrier conducts, the coefficient depends on how the relaxation time changes with energy, and not on its length. The second set of values has scattering in proportion to the density of states, which in doped crystals missed measurements by more, nearly always falling short, and sometimes had the wrong sign.", "Doping only moves the Fermi level in the static crystal's bands, which is crude at 10²¹ per cm³. Phonon drag and polarons are left out, and whether the crystal can be so doped or so heated isn't calculated.", "The remaining notes are on the crystal's structure and ground state.", "The gap in r²SCAN is typically 20 to 30% too narrow, by our tests."], "structure": {"cell": {"a": 3.807, "b": 6.664, "c": 6.265}, "sites": [["Zn", "2a", 0, 0.0917, 0], ["Be", "2a", 0, 0.4218, 0.4977], ["Se", "2a", 0, 0.105, 0.3867], ["Se", "2a", 0, 0.435, 0.8619]], "relaxed_in": "r²SCAN", "starting_structure": "a calculated one from the Alexandria database"}, "values": {"net_doping_per_cm3": [1e+18, 1e+19, 1e+20, 1e+21], "seebeck_coefficient_microvolt_per_K": {"300 K": [435, 244, 95, 37], "600 K": [543, 348, 172, 68], "900 K": [613, 416, 231, 97]}, "seebeck_coefficient_with_scattering_by_density_of_states_microvolt_per_K": {"300 K": [366, 179, 49, 19], "600 K": [468, 274, 104, 30], "900 K": [531, 334, 152, 43]}, "seebeck_coefficient_by_axis_microvolt_per_K": {"a": {"300 K": [432, 241, 89, 34], "600 K": [533, 337, 160, 63], "900 K": [599, 402, 217, 89]}, "b": {"300 K": [436, 247, 104, 36], "600 K": [556, 360, 186, 70], "900 K": [628, 432, 245, 102]}, "c": {"300 K": [450, 260, 111, 42], "600 K": [571, 375, 199, 79], "900 K": [646, 448, 261, 111]}}, "conductivity_over_relaxation_time_1e18_per_ohm_m_s": {"300 K": [0.052, 0.51, 4.2, 29], "600 K": [0.043, 0.42, 3.8, 28], "900 K": [0.037, 0.37, 3.5, 28]}, "conductivity_over_relaxation_time_by_axis_1e18_per_ohm_m_s": {"a": {"300 K": [0.11, 1.1, 8.6, 47], "600 K": [0.087, 0.85, 7.4, 46], "900 K": [0.071, 0.7, 6.5, 45]}, "b": {"300 K": [0.023, 0.22, 1.9, 16], "600 K": [0.02, 0.19, 1.8, 16], "900 K": [0.018, 0.18, 1.8, 16]}, "c": {"300 K": [0.023, 0.23, 2.2, 23], "600 K": [0.022, 0.22, 2.2, 23], "900 K": [0.022, 0.22, 2.2, 22]}}, "fermi_level_below_the_valence_band_top_eV": {"300 K": [-0.07, 0.0, 0.1, 0.36], "600 K": [-0.2, -0.07, 0.07, 0.35], "900 K": [-0.35, -0.17, 0.02, 0.33]}, "conductivity_mass_in_electron_masses": {"300 K": [0.54, 0.56, 0.67, 0.98], "600 K": [0.66, 0.67, 0.74, 0.99], "900 K": [0.76, 0.77, 0.81, 1.0]}, "seebeck_mass_in_electron_masses": {"300 K": [0.63, 0.65, 0.73, 1.2], "600 K": [0.74, 0.74, 0.8, 1.2], "900 K": [0.84, 0.85, 0.9, 1.2]}, "highest_power_factor_over_relaxation_time_1e10_W_per_m_K2_s": {"300 K": 4.1, "600 K": 14, "900 K": 26}, "doping_at_that_power_factor_per_cm3": {"300 K": 8e+20, "600 K": 7e+20, "900 K": 8e+20}, "seebeck_coefficient_at_that_power_factor_microvolt_per_K": {"300 K": 42, "600 K": 79, "900 K": 110}, "with_a_coefficient_of_at_least_100_microvolt_per_K": {"highest_power_factor_over_relaxation_time_1e10_W_per_m_K2_s": {"300 K": 4.0, "600 K": 13}, "doping_at_that_power_factor_per_cm3": {"300 K": 5e+19, "600 K": 4e+20}, "seebeck_coefficient_at_that_power_factor_microvolt_per_K": {"300 K": 130, "600 K": 101}}, "gap_of_these_bands_eV": 3.35}, "ground_state": {"method": "r²SCAN", "program": "dft", "energy_above_hull_meV_per_atom": 33, "magnetic_order": "none"}, "notes_on_the_results": {"notes": ["The bands are r²SCAN's, corrected by a fit to HSE06's own levels at 42 k-points. Near the edges the fit misses a point that is left out of it by about 2 meV, on average.", "The bands have a gap of 3.35 eV, against a gap of 2.88 eV in r²SCAN with spin–orbit coupling.", "Within 0.3 eV of their top, the valence bands have maxima at Γ (one valley) and at Γ (one valley, 0.24 eV lower).", "The highest power factor is sought among the dopings of 10¹⁷ to 10²¹ per cm³ that give the coefficient the carriers' own sign, and leave the Fermi level within 0.5 eV of the gap. At 300 and 600 K its coefficient is under 100 μV/K in size, so the carriers' own conduction of heat would leave a poor thermoelectric."]}, "run_times": {"this_property": ["r²SCAN+SOC single point with band energies, 4 runs (8 atoms, 60 k-points): from 23 s (bands at 52 k-points) to 36 s (bands at 143 k-points) on 16 vCPUs (Intel Xeon), summing to 1.9 min.", "r²SCAN+SOC single point with band energies, 2 runs (8 atoms, 60 k-points): 17 s (bands at 9 k-points) and 20 s (bands at 12 k-points) on 4 vCPUs (Intel Xeon).", "Gaussian-process model of a hybrid's correction to the bands, 3 runs: 1 to 2 s each on 4 vCPUs (AMD EPYC), summing to 5 s.", "HSE06+SOC single point with band energies, 2 runs (8 atoms, 45 k-points, light settings): 1.7 min (bands at 12 k-points) and 3.1 min (bands at 18 k-points) on 16 vCPUs (Intel Xeon).", "BoltzTraP2, band interpolation and Boltzmann transport (8 atoms, 16 bands, 265 irreducible k-points): 15 s on 4 vCPUs (AMD EPYC).", "BoltzTraP2, band interpolation and search for valleys (8 atoms, 16 bands, 265 irreducible k-points): 13 s on 4 vCPUs (AMD EPYC).", "Together these used 1.9 vCPU-hours."]}}